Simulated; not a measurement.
{"formula": "TiMoSb4", "space_group": "Cm", "property": "Bader charges", "method": {"name": "r²SCAN, with Bader's analysis of the density", "program": "our DFT code", "known_error": "In our tests on over 100 crystals, our DFT code's and VASP's mean charges of an element differed by 0.01 e in the median, and by about 0.3 e at most, in perchlorates, where our DFT code's match a calculation with all the electrons."}, "notes": ["Sites are numbered by element in the order of the structure's list, and are given only where an element's atoms differ by 0.05 e or more.", "A Bader charge is not an oxidation state: in a salt it's usually smaller, and in an alloy it also counts how the atoms share the space.", "Our own script averages the atoms' charges, and gives any maximum of the density on a bond between two like atoms of a non-metal or metalloid to those atoms.", "Electrons between the atoms, as in an electride, count as an atom's unless the density has a maximum there.", "The values leave out spin–orbit coupling."], "caution": "The crystal's structure or ground state is in some doubt; see the notes after the results.", "structure": {"cell": {"a": 10.189, "b": 3.626, "c": 8.271, "beta": 120.09}, "sites": [["Ti", "2a", 0, 0, 0], ["Mo", "2a", 0.3032, 0, 0.382], ["Sb", "2a", 0.2996, 0, 0.7254], ["Sb", "2a", 0.5571, 0, 0.3005], ["Sb", "2a", 0.7505, 0, 0.088], ["Sb", "2a", 0.9981, 0, 0.65]], "relaxed_in": "r²SCAN", "starting_structure": "a calculated one from the Alexandria database"}, "values": {"mean_charges_e": {"Ti": 1.27, "Mo": 0.35, "Sb": -0.4}, "charges_of_unlike_sites_e": {"Sb1": -0.36, "Sb2": -0.46, "Sb3": -0.59, "Sb4": -0.22}, "mean_basin_volumes_Å3": {"Ti": 11.3, "Mo": 17.1, "Sb": 25.9}}, "ground_state": {"method": "r²SCAN", "program": "our DFT code", "energy_above_hull_meV_per_atom": 0, "magnetic_order": "none"}, "notes_on_the_results": {"notes": ["The remaining notes are on the crystal's structure and ground state.", "The ground state's bands, in r²SCAN, touch or overlap only slightly, and that functional can close a real gap."]}, "run_times": {"this_property": ["Our DFT code, r²SCAN single point with Bader charges (6 atoms, 756 k-points): 61 s on 4 vCPUs (AMD EPYC)."]}}